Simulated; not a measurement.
{"step": "RhCp(CO)2* → Rh(CO)2* + (Cp)*", "covered_by": "H*, 20 in the cell, or 12.7 a nm²", "abbreviations": {"Cp": "cyclopentadienyl, C5H5"}, "face": "Rh(111)", "about": "Part of a network of reactions for the thermal atomic layer deposition of Rh on itself. The slab was cut from the crystal at rev-vdW-DF2's lattice (a = 3.811 Å), and is 6.6 Å thick, with its lowest 50% of atoms held. In rev-vdW-DF2's tests of this slab with Cl, CO and an adatom, a finer k-mesh than the energies' moved an energy of adsorption by up to 0.01 eV (0.6%), a wider cell (where the site was the same) by 0.04 eV (2.1%), and more held layers by 0.06 eV (3.0%), where the percentages are of those energies' mean size. The clean slab has no moment in rev-vdW-DF2, but r²SCAN+rVV10 has a magnetic state that is 3 meV an atom lower, which isn't used.", "method": "Plane-wave PAW DFT in our DFT code. rev-vdW-DF2 made the structures and vibrations, from starts that learned potentials proposed, and r²SCAN+rVV10, optB88-vdW and RPBE are single points on those structures. optB88-vdW is close kin to rev-vdW-DF2, so their agreement shows little. RPBE has no dispersion, so it binds large fragments too weakly, to the slab and to each other. A star marks what is adsorbed. Energies are electronic, with no zero-point energy unless they say so. PET-MAD ran with D3 dispersion. The slab is Rh100, with its lowest 50 atoms held, in a cell of 1.57 nm² by 25 Å, with a dipole correction. Its k-mesh is 2×2 shifted for structures and 3×3 for energies, which are extrapolated from a Gaussian smearing of 0.2 eV. Each energy had a search for lower electronic states. rev-vdW-DF2's also tested for a magnet, and the other methods have spin only where it found one. In a bond or a structure the slab's atoms are marked (s) and the layer's (l), and z is from the slab's highest atom under the layer alone. Atoms count as bonded within 1.22 times the sum of their covalent radii plus 0.1 Å, and hollows of different stacking aren't told apart. Wavenumbers are with the slab held still, so by the reduced mass the stretch of a bond to one of its atoms is too low, by up to about half where that atom is much the lighter. The layer is held still too, so the stretch of a heavy atom's bond to one of its light atoms can be several times too low. The layer's copies are spectators, and whatever the equation names is added to them. Every structure has that same count, which stay whole on the slab but are arranged anew, and its energy is taken against the layer alone, as its own search arranged it, which needn't be the lowest way. What is added can squeeze the spectators into the rest of a small cell, which can cost more than on a wide face at this coverage. Only a metal atom that is added, bare or in a complex, may bond to spectators, and not if one of its ligands is their like. Any other bond to one counts as another species, and so as another step. Whether such a layer would form, or last at a process's temperature, isn't tested here. Each reactant and product is at its lowest found, in a cell of its own with the whole layer. But RhCp(CO)2* was sought by landing the free molecule, so a lower form may lie behind a barrier. A path may pass through such a form, and the values still count from the given one.", "the_layer_alone_in_rev-vdW-DF2": {"copies_by_their_bonds": {"H to 3 Rh": 20}}, "search": "The learned potential PET-MAD began 32 scans, tried tops in 96 further arrangements of the spectators, and refined the lowest. DFT tried 3 of its lowest paths, and a lower one may exist. Moves between sites, of the spectators too, are taken to be faster than the step.", "known_errors": ["Against 15 barriers of small molecules on Ru, Rh, Ir and NiAl, derived from measurements (three are those of functionals that match molecular beams, one of them RPBE), the mean absolute error was 0.41 eV (46% of the mean size) in rev-vdW-DF2, 0.50 (55%) in r²SCAN+rVV10, 0.35 (39%) in optB88-vdW and 0.16 (18%) in RPBE. On average rev-vdW-DF2 put the 7 from the gas 0.56 eV (77%) too low, the 5 splittings on the surface 0.29 eV (31%) too low and the 3 recombinations 0.28 eV (22%) too high. In rev-vdW-DF2, 29 differences between them of over 0.2 eV (0.87 on average) were 58% off, and 86% had the right sign. So rev-vdW-DF2 missed our pass mark (0.2 eV and 25%, with differences under 50% off and 85% right in sign). RPBE met it. Trends between faces are barely tested. No measured case had a halogen, a precursor or a large ligand, or was on Mo or a silicide.", "In all 26 whole reactions that were checked against tabulated enthalpies (of metal halides, carbonyls and RuO₄), all four methods put the way from the gaseous precursor to the film too far uphill, by a mean 1.6 to 1.9 eV a molecule (47% to 57% of the mean size). Their spread doesn't show this error, and how it's shared among the steps is unknown.", "That check is of clean faces. Among spectators only two values were checked, water's binding among O on Ru and CO's barrier to burning among O on Rh (with 0.44 of a layer, against the measured 0.5), and the mean absolute error was 0.18 eV (20% of the mean size) in rev-vdW-DF2, 0.33 (37%) in r²SCAN+rVV10, 0.18 (21%) in optB88-vdW and 0.27 (30%) in RPBE. These are too few for a pass.", "A lower arrangement may exist. A fragment that is no step's reactant has seldom had such a start.", "Of 161 random states and tops on covered faces, a search twice as long from another seed found one lower by over 0.1 eV for 29 (18%), by 1.12 eV at most, and only a higher one for 25. It found one for 1 of the 2 that had none.", "In 14 random cases with no spin in the narrower cells, VASP's r²SCAN+rVV10 gave the saddles' heights over their two ends within 0.008 eV of this program's on average (1.0% of their mean size), and 0.04 eV at worst."], "outcome": "The top is a saddle that was converged on DFT's forces, with a negative curvature along its mode. DFT relaxations from its two sides gave the structures before and after it. Those could stop at 0.05 eV/Å, so either may be a shelf and no true minimum. It's the highest point of a path of several stages, not all of which DFT followed.", "top_above_the_reactants_eV": {"covered": {"rev-vdW-DF2": 0.61, "r²SCAN+rVV10": 0.67, "optB88-vdW": 0.62, "RPBE": 0.92, "range": "0.31 eV, 44% of their mean size (0.06 eV without RPBE)"}, "clean": {"rev-vdW-DF2": 0.44, "r²SCAN+rVV10": 0.42, "optB88-vdW": 0.44, "RPBE": 0.63}}, "top_above_the_free_molecule_eV": {"covered": {"rev-vdW-DF2": -1.97, "r²SCAN+rVV10": -2.37, "optB88-vdW": -1.96, "RPBE": 0.2, "range": "2.57 eV, 158% of their mean size (0.41 eV without RPBE)", "signs": "differ, but only by RPBE's"}, "clean": {"rev-vdW-DF2": -2.74, "r²SCAN+rVV10": -3.22, "optB88-vdW": -2.74, "RPBE": -0.79}}, "rise_of_the_top_from_the_clean_face_eV": {"rev-vdW-DF2": 0.76, "r²SCAN+rVV10": 0.85, "optB88-vdW": 0.78, "RPBE": 0.99, "range": "0.23 eV, 27% of their mean size (0.09 eV without RPBE)", "signs": "agree"}, "entrance": "PET-MAD pressed the molecule through the layer onto the slab and lifted it off in several ways, and DFT relaxed only the highest point of the lowest one or two, with the height of its centre held and springs that keep its bonds from stretching far, which can raise it. A point whose layer then moved by over 0.8 Å is passed over, so the easiest way in may be lower. It lay 3.4 Å from the slab, and at -0.43 eV against the free molecule in rev-vdW-DF2. So no clear barrier over the gas was seen, but the potential may hide one further in.", "rates": {"about": "By transition-state theory, at kT/h over the highest in free energy of the top and the two sides, with no tunnelling, diffusion or count of equivalent paths. Where two fragments meet, a constant is per site, and is to be multiplied by both coverages. The adsorbate's atoms vibrate harmonically on a rigid slab, with imaginary modes and those under 50 cm⁻¹ raised to that, which understates the entropy of what is loosely bound. They leave out the layer's own vibrations and the entropy of its arrangements. The products apart have no energy here, so no rise to them is counted.", "°C": [200, 300, 400], "forward": {"rev-vdW-DF2_zero_point_change_to_the_top_eV": -0.07, "rev-vdW-DF2_prefactor_over_the_top_at_300_°C_per_s": "5.2e+12", "log10_rate_constant_per_s": {"rev-vdW-DF2": [6.9, 8.0, 8.7], "r²SCAN+rVV10": [6.3, 7.4, 8.3], "optB88-vdW": [6.8, 7.8, 8.6], "RPBE": [3.6, 5.3, 6.4], "range": [3.3, 2.7, 2.3], "range_without_RPBE": [0.6, 0.6, 0.4]}}, "from_the_gas": {"about": "Of an ideal gas that is trapped at every collision, and then either leaves or takes this step, on 15 sites a nm². It assumes a free way to where the path begins, which may be a ready hole in the layer, so the real chance may be orders of magnitude lower.", "collisions_per_site_and_s_at_10_Pa": [5400.0, 4900.0, 4500.0], "log10_chance_per_collision_if_the_way_in_is_free": {"rev-vdW-DF2": [0.0, 0.0, 0.0], "r²SCAN+rVV10": [0.0, 0.0, 0.0], "optB88-vdW": [0.0, 0.0, 0.0], "RPBE": [-7.9, -7.5, -7.1], "range": [7.9, 7.5, 7.1], "range_without_RPBE": [0.0, 0.0, 0.0]}}}, "in_rev-vdW-DF2": {"apart": {"RhCp(CO)2*": "Rh to 3 Rh; C to 1 Rh (×2)"}, "along_the_path": {"before": {"eV_against_the_top_on_the_structures_mesh": -0.05, "parting_Rh1–C6_Å": 2.18, "bonded": "Rh to 3 Rh; C to 1 Rh (×4)"}, "top": {"eV_against_the_top_on_the_structures_mesh": 0.0, "parting_Rh1–C6_Å": 2.33, "bonded": "Rh to 3 Rh; C to 1 Rh (×4)"}, "after": {"eV_against_the_top_on_the_structures_mesh": -0.35, "parting_Rh1–C6_Å": 2.85, "bonded": "Rh to 3 Rh; C to 1 Rh (×5)"}}, "at_the_top": {"bonds_to_the_slab_Å": {"Rh1–Rh(s)": [2.55, 2.59, 2.79], "C2–Rh(s)": [2.12], "C4–Rh(s)": [2.15], "C8–Rh(s)": [2.24], "C10–Rh(s)": [2.21]}, "own_bonds_Å": {"C2–C4": 1.49, "Rh1–C6": 2.33, "C4–C6": 1.46, "C6–C8": 1.47, "C2–C10": 1.47, "C8–C10": 1.43, "Rh1–C12": 1.9, "C12–O13": 1.15, "Rh1–C14": 1.89, "C14–O15": 1.15}, "bader_charge_e": 0.03, "bader_charges_e": {"Rh1": 0.39, "C2": -0.07, "C4": -0.08, "C6": -0.11, "C8": -0.06, "C10": -0.08, "C12": 0.97, "O13": -1.1, "C14": 0.97, "O15": -1.11}, "work_function_eV": {"the_layer_alone": 5.44, "with_it": 4.93}, "wavenumbers_cm-1": "154i 42 55 64 79 85 102 136 164 183 250 342 355 366 372 407 431 445 469 476 582 664 752 772 814 846 904 917 927 953 985 1024 1042 1207 1241 1260 1328 1340 1966 2008 2964 3033 3068 3082 3102", "to_the_nearest_spectators_Å": ["C8–H(l) 2.47", "H5–H(l) 2.50", "C2–H(l) 2.51"], "structure_Å": "Rh1 0.00 0.00 2.08; C2 -1.08 4.45 2.06; H3 -0.91 5.39 2.59; C4 -0.05 3.39 2.16; H5 0.94 3.64 2.55; C6 -0.71 2.16 2.60; H7 -0.38 1.76 3.57; C8 -2.15 2.37 2.40; H9 -2.89 1.70 2.82; C10 -2.38 3.77 2.18; H11 -3.29 4.29 2.47; C12 1.49 -0.28 3.22; O13 2.40 -0.48 3.90; C14 -1.28 -0.84 3.19; O15 -2.02 -1.42 3.85; Rh(s) 0.06 -1.89 0.03; Rh(s) -1.27 0.40 -0.10; Rh(s) 1.39 0.42 -0.07; Rh(s) -1.26 5.02 0.02; Rh(s) 0.08 2.71 0.12; Rh(s) -2.60 2.73 0.24; H(l) -4.09 1.91 0.95; H(l) 2.75 4.27 0.93; H(l) -1.30 6.67 0.90"}}, "notes": ["On the clean face, the reactants are still whole on both sides of the saddle, so it only changes how they're bound. ", "The two faces' tops are bound in unlike ways, so their difference includes a change of path."], "doubts": ["Some of these results are doubtful; see the notes after them."], "notes_on_the_results": {"doubts": ["On PET-MAD 7 of 64 starts of RhCp(CO)2* on the clean face broke up, so it may split as it lands. Its state is only the lowest that stayed whole."]}, "run_times": ["a search for a fragment's layers with the learned potential PET-MAD (137 atoms): 1,607 s on 16 vCPUs (AMD EPYC).", "anneals by molecular dynamics, and relaxations with a learned potential, and not DFT (120 atoms): 125 s on one shared H100.", "relaxations with a learned potential, and not DFT (120 atoms): 1 s on one shared H100.", "rev-vdW-DF2 relaxation of a slab in our DFT code, 4 runs (120 atoms): 61 to 103 s each on 16 vCPUs (AMD EPYC).", "rev-vdW-DF2 single point on a slab in our DFT code, with a search for lower electronic states, 3 runs (120 atoms): 41 to 895 s each on 16 vCPUs (AMD EPYC).", "a search for a fragment's poses with the learned potential PET-MAD (115 atoms): 945 s on 16 vCPUs (AMD EPYC).", "a search for a step's saddles with the learned potential PET-MAD, 2 runs (115 to 135 atoms): 5,078 to 5,170 s each on 16 vCPUs (AMD EPYC).", "a search for a fragment's poses among spectators with the learned potential PET-MAD (135 atoms): 998 s on 16 vCPUs (AMD EPYC).", "rev-vdW-DF2 search for a saddle and its ends in our DFT code, with the learned potential PET-MAD choosing the steps, 2 runs (135 atoms): 687 to 1,683 s each on 16 vCPUs (AMD EPYC).", "r²SCAN+rVV10 single point on a slab in our DFT code, with a search for lower electronic states, 2 runs (120 to 135 atoms): 307 to 438 s each on 16 vCPUs (AMD EPYC).", "optB88-vdW single point on a slab in our DFT code, with a search for lower electronic states, 2 runs (120 to 135 atoms): 83 to 156 s each on 16 vCPUs (AMD EPYC).", "RPBE single point on a slab in our DFT code, with a search for lower electronic states, 2 runs (120 to 135 atoms): 66 to 123 s each on 16 vCPUs (AMD EPYC).", "a run of our DFT code that needed more memory (135 atoms): 1,207 s on 16 vCPUs (AMD EPYC).", "rev-vdW-DF2 single point on a slab in our DFT code, with a search for lower electronic states (135 atoms): 505 s on 32 vCPUs (AMD EPYC).", "rev-vdW-DF2 force constants of an adsorbate by finite differences in our DFT code, 3 runs (135 atoms): 1,513 to 1,585 s each on 16 vCPUs (AMD EPYC)."]}